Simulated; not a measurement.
{"formula": "TmPt2", "space_group": "Fd-3m", "property": "relaxed structure and ground state", "method": {"name": "r²SCAN+D3", "program": "our DFT code", "in_general": "The crystal is relaxed with density functional theory in our DFT code, a plane-wave PAW code, using r²SCAN+D3, with spin. That is r²SCAN, a meta-GGA functional, with the D3(BJ) correction for dispersion forces. DFT starts from a learned potential's guess (PET-MAD or PET-OMat) where that lies near the starting structure, and from the starting structure too where the guess goes far. A few collinear magnetic orders are tried wherever a moment survives, and the relaxation keeps the starting symmetry unless such an order lowers it. All this is at 0 K, for perfectly ordered crystals, without zero-point energy, spin–orbit coupling or a Hubbard U. D3 adds an attraction between pairs of atoms, whose strength goes by their elements and their numbers of neighbours. It is used with Becke–Johnson damping and without its three-body term. D4 has one, but its pair terms differ too, since they depend on charges and have other fitted numbers. In the binding between layers, chains or molecules, that difference outweighed the triples in about half of 38 crystals that we compared. For some elements the pairs' strength can change abruptly with the number of neighbours, which put steps of up to 75 meV per atom in the energies of their measured crystals as we scaled the cells. Such steps turned up with Cr, Mn, Fe, Co, Ni, Ge, Mo, Tc, Ru, Pd, In, Sn, W, Re, Tl and Pb, though seldom with some of them.", "caveats": ["Holding 4f in the core leaves false steps in formation energy. Beyond La's own error against measurement, our sesquioxides in plain r²SCAN are bound too weakly by 0.4 eV for each Pr, 0.25 for Nd and 0.1 for Sm, and too strongly by up to 0.1 for Tb to Er and 0.2 for Tm.", "The steps are smaller in alloys. The energy above competing phases mostly cancels these steps. A frozen 4f shell overstates the lanthanides' contraction. In our r²SCAN tests against measured cells, insulators' volumes were typically 2% too large with Pr or Nd and 1 to 2% too small with Dy to Tm, against 0.5% too large with Y, La or Lu.", "Our PAW files hold the 4f electrons of Tm in the core, as those of a trivalent ion, so its 4f moments and levels are left out unless a method treats that shell by name."]}, "notes": ["Tm is calculated as trivalent, with its 4f electrons held in the core, so their moment and levels are left out. Its PAW file is pslibrary's, regenerated by Quantum ESPRESSO 7.5's atomic code with an added f projector that was set by agreement with VASP.", "Holding 4f in the core leaves false steps in formation energy. Beyond La's own error against measurement, our sesquioxides in plain r²SCAN are bound too weakly by 0.4 eV for each Pr, 0.25 for Nd and 0.1 for Sm, and too strongly by up to 0.1 for Tb to Er and 0.2 for Tm. Gd's and Lu's, with 4f in the valence, are 0.15 and 0.2 too weak on that scale. The steps are smaller in alloys. The energy above competing phases mostly cancels these steps. A frozen 4f shell overstates the lanthanides' contraction. In our r²SCAN tests against measured cells, insulators' volumes were typically 2% too large with Pr or Nd and 1 to 2% too small with Dy to Tm, against 0.5% too large with Y, La or Lu."], "values": {"volume_Å3_per_atom": 17.93, "density_g_per_cm3": 17.26, "formation_energy_eV_per_atom": -1.198, "band_gap_eV": 0.0, "magnetic_order_without_4f_moments": "none"}, "structure": {"origin_choice": 2, "cell": {"a": 7.55}, "sites": [["Tm", "8a", 0.125, 0.125, 0.125], ["Pt", "16d", 0.5, 0.5, 0.5]], "relaxed_in": "r²SCAN+D3", "starting_structure": "a measured one from the Crystallography Open Database", "before_relaxation": {"space_group": "Fd-3m", "origin_choice": 2, "cell": {"a": 7.556}, "sites": [["Tm", "8a", 0.125, 0.125, 0.125], ["Pt", "16d", 0.5, 0.5, 0.5]]}}, "measured": ["Measured at an unlisted temperature: a = 7.556 Å (Moriarty et al., Acta Crystallographica 21, 840, 1966; COD 2310232). The relaxed volume is 0.2% smaller."], "notes_on_the_results": {"notes": ["Relaxed TmPt₂: space group Fd-3m, 6 atoms in the primitive cell, 17.93 Å³ per atom, 17.26 g/cm³", "Neighbours: Tm has 12 Pt at 3.13 Å and 4 Tm at 3.27 Å. Pt has 6 Pt at 2.67 Å and 6 Tm at 3.13 Å [icosahedron].", "Formation energy: −1.198 eV per atom, from hcp Tm (space group P6_3/mmc, with weak ferromagnetic 5d moments in r²SCAN+D3) and fcc Pt (space group Fm-3m).", "Magnetism: no moments. No lower state came from starting with parallel or opposed spins. Tm's 4f moment is left out, since its 4f electrons are held in the core.", "Band gap (r²SCAN+D3): none, so it is a metal. The density of states at the Fermi level, averaged over about 0.1 eV, is 0.55 per eV per atom."]}, "run_times": {"this_calculation": ["Our DFT code, r²SCAN+D3 single point, 11 runs: from 7 s (6 atoms, 7×7×7 k-mesh, light settings) to 32 s (12 atoms, 256 k-points, spin-polarised, light settings) on 4 vCPUs (Intel Xeon), summing to 2.5 min.", "Our DFT code, r²SCAN+D3 single point (12 atoms, 216 k-points, spin-polarised, light settings): 7 s on 16 vCPUs (AMD EPYC).", "Our DFT code, r²SCAN+D3 relaxation (6 atoms, 7×7×7 k-mesh, 5 steps): 14 s on 4 vCPUs (Intel Xeon).", "Our DFT code, r²SCAN+D3 single point with band energies (6 atoms, 432 k-points, bands at 72 k-points): 18 s on 4 vCPUs (Intel Xeon).", "s-dftd3, D3 dispersion energies at several volumes (6 atoms): 1 s on 4 vCPUs (AMD EPYC).", "Together these used 14 vCPU-minutes."]}}